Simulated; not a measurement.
{"formula": "SrGa2Si2O8", "space_group": "C2/c", "property": "point defect", "of": {"defect": "Li on Sr's site"}, "method": {"name": "DD-RSH-CAM supercell at one k-point, with the atoms held where r²SCAN left them after a search in PBEsol, and corrected for its size", "program": "VASP 6.6.1, with our DFT code for the band gap and the permittivities, and pydefect 0.10.1 for the correction", "known_error": "Four deep acceptors' levels were 0.4 to 1.2 eV deeper than measured."}, "notes": ["Charges from +1 to −1 were calculated, in a supercell of 104 atoms whose images lie 11.8 Å apart. There, at one mean-value k-point, away from Γ, VASP relaxed ten defect structures with PBEsol, and then, with r²SCAN, the best at each charge that the defect held. A relaxation stops, often at its first step in the second functional, once it is predicted to gain under 4 meV more in the first or 8 meV in the second, and that gain is counted. One that runs out of steps may have up to 50 meV left. The size correction (after Kumagai and Oba) uses a static permittivity of 5.7 to 10.9 by axis.", "This Li has no valence electron left to give once the defect's charge is −1, so at +1 the further holes are on the host's atoms. Only the nearest neighbours are listed, so longer bonds may be left out.", "The remaining notes are on the crystal's structure and ground state.", "A real form can lie above another if it is made at high pressure or temperature. DFT can also misrank two forms, as r²SCAN puts rutile above anatase, and hcp Co above bcc.", "The gap in r²SCAN is typically 20 to 30% too narrow, by our tests."], "caution": "Some of these results are doubtful; see the notes after them.", "values": {"host_band_gap_eV": 8.5, "stable_charges": [1, 0, -1], "further_charges_may_be_stable": true, "transition_levels": [{"charges": "+1/0", "above_valence_band_eV": 0.54, "below_conduction_band_eV": 7.96}, {"charges": "0/-1", "above_valence_band_eV": 2.79, "below_conduction_band_eV": 5.71}]}, "structure": {"cell": {"a": 13.253, "b": 13.169, "c": 8.504, "beta": 99.93}, "sites": [["Sr", "8f", 0.1842, 0.2463, 0.1993], ["Ga", "8f", 0.0799, 0.3735, 0.5242], ["Ga", "8f", 0.1301, 0.0713, 0.8804], ["Si", "8f", 0.0792, 0.1396, 0.508], ["Si", "8f", 0.1444, 0.4215, 0.9021], ["O", "8f", 0.0439, 0.1339, 0.9973], ["O", "8f", 0.059, 0.3743, 0.9977], ["O", "8f", 0.1076, 0.2503, 0.4405], ["O", "8f", 0.1189, 0.0647, 0.3795], ["O", "8f", 0.1356, 0.4568, 0.392], ["O", "8f", 0.1414, 0.1267, 0.6884], ["O", "8f", 0.1474, 0.3712, 0.729], ["O", "8f", 0.2503, 0.3751, 0.0061]], "relaxed_in": "r²SCAN", "starting_structure": "a measured one from the Crystallography Open Database"}, "ground_state": {"method": "r²SCAN", "program": "our DFT code", "energy_above_hull_meV_per_atom": 19, "magnetic_order": "none"}, "notes_on_the_results": {"notes": ["VASP then ran DD-RSH-CAM on three of the defect's structures and on the perfect cell, with the atoms held. Those are the states that were stable in r²SCAN or might become so, and the hybrid hasn't tested any other charge. The valence-band top is the perfect cell's highest level, moved by r²SCAN's step from its k-point to the true top, and the gap of 8.5 eV is DD-RSH-CAM's by our DFT code. DD-RSH-CAM's share of exact exchange falls from 100% at short range to 38% at long range, which is the inverse of the crystal's electronic permittivity, and is half way between at 0.4 Å.", "As the Fermi level rises through the gap, the defect's charge goes from +1 to 0, then −1. (+1/0) lies 0.54 eV above the valence-band top and 7.96 eV below the conduction-band bottom. (0/−1) lies 2.79 eV above the valence-band top and 5.71 eV below the conduction-band bottom.", "Counting from the valence-band top, the study from r²SCAN's energies, in HSE06's gap of 5.9 eV, has (0/−1) at 1.83 eV. That puts (0/−1) 4.03 eV below HSE06's conduction-band bottom. That study's energy at a charge of 0 isn't plain r²SCAN's, whose self-interaction tends to spread a carrier. The trapped hole's energy is taken from its orbital, as calculated in the same structure without that carrier.", "At a charge of −1, it has 5 O at 2.08 to 2.43 Å, where Sr had 7 O at 2.44 to 2.88 Å (of which 3 O are now 3.81 to 4.33 Å away), and lies 1.2 Å off the site, and one O atom has moved 0.8 Å away from the defect's site. At a charge of 0, with one unpaired electron and 93% of the atoms' spin on two O, it has 5 O at 2.01 to 2.53 Å, where Sr had 7 O at 2.44 to 2.88 Å (of which 3 O are now 3.73 to 3.99 Å away), and lies 1.2 Å off the site. At a charge of +1, it has 6 O at 2.05 to 2.88 Å, where Sr had 7 O at 2.44 to 2.88 Å (of which 1 O is now 3.24 Å away), and lies 0.5 Å off the site, and one O atom has moved 1.2 Å off its site.", "At a charge of +1, DD-RSH-CAM leaves a force of 2.3 eV/Å, net of any in the perfect cell, on an atom, so that state might gain up to some tenths of an eV by relaxing. With self-interaction taken out, the study in r²SCAN traps a hole 1.83 eV from the valence-band top, at a charge of 0. Methods can differ by half an eV or more on such a carrier, even on one structure.", "No starting structure put a second hole into the first one's distortion, so a state with two may lie lower than any here, which would deepen its level or add one.", "In the study in r²SCAN, the last hole at a charge of +1 is bound hardly more deeply, if at all, than one that traps itself in the perfect crystal, which gains 1.06 eV with its self-interaction avoided. So it may belong or pass to the host, and that charge may not be stable. In our tests on nine oxides of Zn, Cd or main-group metals, DD-RSH-CAM's gap was always wider than the measured one, by 0.7 eV on average. So this gap may be too wide, and levels may lie nearer one edge or both than is given.", "The remaining notes are on the crystal's structure and ground state.", "The crystal lies 19 meV per atom above another structure of this formula, one from the Materials Project in space group P2_1/c."]}, "run_times": {"this_property": ["Our DFT code, r²SCAN DFPT permittivity and Born charges with their ground state (52 atoms, 18 k-points, further k-points of its own for the field's response): 54 s on 16 vCPUs (AMD EPYC).", "Our DFT code, RPA@r²SCAN dielectric matrix at one q-point with its ground state (52 atoms, 1 k-point, 3,049 empty bands, 100 eV screening cutoff): 2.6 min on 16 vCPUs (AMD EPYC).", "Our DFT code, DD-RSH-CAM single point (52 atoms, 8 k-points): 4.3 min on 32 vCPUs (Intel Xeon).", "Our DFT code, r²SCAN single point (52 atoms, 18 k-points): 10 s on 16 vCPUs (AMD EPYC).", "Our DFT code, HSE06 single point (52 atoms, 8 k-points): 2.1 min on 32 vCPUs (AMD EPYC).", "Our DFT code, r²SCAN single point with band energies (52 atoms, 36 k-points, bands at 4 k-points): 16 s on 16 vCPUs (AMD EPYC).", "Our DFT code, r²SCAN DFPT Γ-point phonons, permittivity and Born charges with their ground state (52 atoms, 18 k-points, further k-points of its own for the field's response): 3.8 min on 16 vCPUs (AMD EPYC).", "pydefect, finite-size charge corrections, 21 runs: 2 to 5 s each on 4 vCPUs, summing to 60 s.", "Its runs, timed or not, include those on the perfect crystal, and the semilocal search for the defect's structures."]}}